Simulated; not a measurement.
{"formula": "AgC2O2", "space_group": "P2_1/c", "property": "Seebeck coefficient against doping and temperature", "of": {"carriers": "holes"}, "method": {"name": "Boltzmann equation at a constant relaxation time, on r²SCAN's bands with spin–orbit coupling and without rVV10", "program": "The DFT code and BoltzTraP2 26.3.1", "known_error": "In our only tests with gaps over 1 eV in r²SCAN, on three oxides and TiCoSb, whose gaps reach 2.2 eV, it fell short of all 14 measured coefficients, typically by a third. Our checks add no k-points between the lines that a note describes, so a value can occasionally be off by several times what they show, above all where many bands cross near an edge, as in a supercell."}, "notes": ["Each mass is that of one parabolic band with as many holes and the same conductivity or Seebeck coefficient.", "The values without an axis are for grains of all orientations side by side. In so low a symmetry the axes are the conductivity's principal ones, which are found anew at each doping and temperature.", "While one sign of carrier conducts, the coefficient depends on how the relaxation time changes with energy, and not on its length. The second set of values has scattering in proportion to the density of states, which in doped crystals missed measurements by more, nearly always falling short, and sometimes had the wrong sign.", "Doping only moves the Fermi level in the static crystal's bands, which is crude at 10²¹ per cm³. Phonon drag and polarons are left out, and whether the crystal can be so doped or so heated isn't calculated.", "The remaining notes are on the crystal's structure and ground state.", "r²SCAN+rVV10 puts Cu's and Ag's filled d levels too high, so such a compound's gap is typically 0.8 to 1.5 eV too narrow, and can close."], "caution": "Some of these results are doubtful; see the notes after them.", "values": {"net_doping_per_cm3": [1e+18, 1e+19, 1e+20, 1e+21], "seebeck_coefficient_microvolt_per_K": {"300 K": [683, 485, 289, 110], "600 K": [759, 560, 363, 170], "900 K": [797, 600, 402, 206]}, "seebeck_coefficient_with_scattering_by_density_of_states_microvolt_per_K": {"300 K": [631, 433, 238, 65], "600 K": [712, 514, 317, 128], "900 K": [728, 561, 363, 170]}, "seebeck_coefficient_by_axis_microvolt_per_K": {"best conducting": {"300 K": [671, 472, 276, 92], "600 K": [740, 542, 344, 151], "900 K": [784, 587, 389, 214]}, "second": {"300 K": [705, 507, 312, 137], "600 K": [780, 582, 384, 188], "900 K": [809, 612, 413, 194]}, "third": {"300 K": [682, 484, 288, 107], "600 K": [760, 562, 364, 173], "900 K": [799, 603, 405, 210]}}, "conductivity_over_relaxation_time_1e18_per_ohm_m_s": {"300 K": [0.0099, 0.099, 0.97, 8.5], "600 K": [0.0074, 0.074, 0.73, 6.5], "900 K": [0.0056, 0.056, 0.55, 5.1]}, "conductivity_over_relaxation_time_by_axis_1e18_per_ohm_m_s": {"best conducting": {"300 K": [0.014, 0.14, 1.4, 11], "600 K": [0.0093, 0.093, 0.91, 7.6], "900 K": [0.0066, 0.065, 0.65, 5.9]}, "second": {"300 K": [0.0085, 0.085, 0.85, 8.6], "600 K": [0.0077, 0.077, 0.77, 7.3], "900 K": [0.0063, 0.063, 0.63, 5.7]}, "third": {"300 K": [0.0068, 0.068, 0.68, 5.9], "600 K": [0.0051, 0.051, 0.5, 4.5], "900 K": [0.0039, 0.039, 0.39, 3.6]}}, "undoped_seebeck_coefficient_microvolt_per_K": {"900 K": -735}, "undoped_seebeck_coefficient_with_scattering_by_density_of_states_microvolt_per_K": {"900 K": -914}, "undoped_seebeck_coefficient_by_axis_microvolt_per_K": {"best conducting": {"900 K": -755}, "second": {"900 K": -766}, "third": {"900 K": -677}}, "undoped_conductivity_over_relaxation_time_1e18_per_ohm_m_s": {"900 K": 0.00047}, "undoped_conductivity_over_relaxation_time_by_axis_1e18_per_ohm_m_s": {"best conducting": {"900 K": 0.00054}, "second": {"900 K": 0.00044}, "third": {"900 K": 0.00043}}, "undoped_carriers_of_each_sign_per_cm3": {"900 K": 9200000000000000.0}, "fermi_level_below_the_valence_band_top_eV": {"300 K": [-0.14, -0.08, -0.02, 0.06], "600 K": [-0.35, -0.23, -0.11, 0.03], "900 K": [-0.57, -0.39, -0.21, -0.02]}, "conductivity_mass_in_electron_masses": {"300 K": [2.9, 2.9, 2.9, 3.3], "600 K": [3.8, 3.8, 3.9, 4.4], "900 K": [5.0, 5.0, 5.1, 5.6]}, "seebeck_mass_in_electron_masses": {"300 K": [4.4, 4.3, 4.3, 4.1], "600 K": [3.9, 3.9, 3.9, 3.7], "900 K": [3.5, 3.5, 3.5, 3.4]}, "highest_power_factor_over_relaxation_time_1e10_W_per_m_K2_s": {"300 K": 12, "600 K": 19, "900 K": 21}, "doping_at_that_power_factor_per_cm3": {"300 K": 5e+20, "600 K": 9e+20, "900 K": 1e+21}, "seebeck_coefficient_at_that_power_factor_microvolt_per_K": {"300 K": 163, "600 K": 182, "900 K": 206}, "gap_of_these_bands_eV": 1.62}, "structure": {"cell": {"a": 3.283, "b": 6.534, "c": 11.193, "beta": 79.29}, "sites": [["Ag", "4e", 0.387, 0.0198, 0.3356], ["C", "4e", 0.0158, 0.5457, 0.5875], ["C", "4e", 0.1143, 0.1426, 0.0172], ["O", "4e", 0.0271, 0.6148, 0.6916], ["O", "4e", 0.2539, 0.1824, 0.53]], "relaxed_in": "r²SCAN+rVV10", "starting_structure": "a calculated one from the Materials Cloud three-dimensional crystals database, as copied in the data set Massive Atomic Diversity"}, "ground_state": {"method": "r²SCAN+rVV10", "program": "dft", "energy_above_hull_meV_per_atom": 432, "magnetic_order": "none"}, "notes_on_the_results": {"notes": ["The bands have a gap of 1.62 eV, against a gap of 1.63 eV without spin–orbit coupling.", "Within 0.3 eV of their top, the valence bands have maxima at a point near k = (0.29, 0, 0.25) (2 valleys), at the zone-boundary point k = (0.5, 0.5, 0) (one valley, 0.17 eV lower), at a point near k = (0.37, 0, −0.19) (2 valleys, 0.19 eV lower) and at the zone-boundary point k = (0, 0.5, 0.5) (one valley, shared by 2 bands, 0.28 eV lower). Here k is in the reciprocal axes of the conventional cell. Valleys with a barrier of under 15 meV between them count as one. Where two bands cross, the interpolation can make the crossing look like a valley.", "The sums count the calculated bands' states within 1.2 eV of the band edges, with BoltzTraP2's limit on the Fermi function's argument (fd._FD_XMAX) set to 60. For the second set, our script finds the mean squared velocity at each energy in bins of 0.005 meV, on up to eight randomly shifted k-meshes.", "BoltzTraP2 interpolated the bands from 610 k-points that symmetry leaves distinct, and misses further points near the edges by about 1 meV. The crystal's lattice planes lie up to 11.0 Å apart, so each k-point near a band edge was put on a line of 12 across the zone, at right angles to those planes. As a check, the sums were repeated with lines of half as many, and with a Fourier series that is smoother from one line to the next, each time with other random shifts. That changes the given tables of Seebeck coefficients and conductivities by 2% or less, with a coefficient's size taken as at least 86 μV/K and at most 500.", "At 900 K and light doping, the undoped crystal's own electrons and holes shrink the second set's values. Those values then hang on the gap.", "The undoped values hang on the gap, and the coefficient above all on the assumption that electrons and holes have the same relaxation time. At 900 K they hold only for a perfect crystal, since a real one's defects can outnumber so few carriers. At 300 and 600 K so few carriers cross the gap that they aren't given.", "The highest power factor is sought among the dopings of 10¹⁷ to 10²¹ per cm³ that give the coefficient the carriers' own sign, and leave the Fermi level within 0.5 eV of the gap. At 900 K it is still rising at one of those limits.", "The remaining notes are on the crystal's structure and ground state.", "The crystal's relaxation moved far from the starting structure.", "The crystal's strongest bonds, judged by their lengths, formed layers before its relaxation, and now form a three-dimensional network.", "Another structure of this formula, one from the Materials Project in space group C2/c, lies 8 meV per atom below the crystal."]}, "run_times": {"this_property": ["r²SCAN single point (20 atoms, 42 k-points): 3 s on 16 vCPUs (AMD EPYC).", "r²SCAN single point (20 atoms, 180 k-points): 21 s on 4 vCPUs (Intel Xeon 6975P-C).", "r²SCAN single point with band energies, 2 runs (20 atoms, 42 k-points): 7 s (bands at 15 k-points) and 24 s (bands at 112 k-points) on 4 vCPUs.", "r²SCAN+SOC single point with band energies, 3 runs (20 atoms, 42 k-points): from 24 s (bands at 57 k-points) to 28 s (bands at 37 k-points) on 16 vCPUs, summing to 80 s.", "r²SCAN+SOC single point with band energies, 2 runs (20 atoms, 42 k-points): 47 s (bands at 199 k-points) and 2.3 min (bands at 198 k-points) on 16 vCPUs (Intel Xeon).", "BoltzTraP2, band interpolation and Boltzmann transport, 3 runs (20 atoms, 12 bands): from 13 s (370 irreducible k-points) to 14 s (610 irreducible k-points) on 4 vCPUs (AMD EPYC), summing to 40 s.", "BoltzTraP2, band interpolation and search for valleys (20 atoms, 12 bands, 219 irreducible k-points): 3 s on 4 vCPUs (AMD EPYC).", "Together these used 78 vCPU-minutes."]}}